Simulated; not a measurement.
{"formula": "Mg3In4Sn", "space_group": "C2/m", "property": "relaxed structure and formation energy", "method": {"name": "r²SCAN", "program": "dft", "known_error": "On alloys and other crystals with few anions or none in our tests, it missed measured formation enthalpies by 0.05 eV per atom and volumes by 1.5% on average. Its competing phases and elements may have used any of our builds. Put on one zero, their energies agreed within 0.13 meV per atom in nine of ten, but about one magnetic run in fifty ended in another state."}, "notes": ["A learned potential took the relaxation's first steps, and DFT finished it. No distortion of lower symmetry was looked for, except any that an order of spins or orbitals brings, so the crystal may be unstable against one.", "The values with spin–orbit coupling rest on a further run, with no atom moved. All the others leave it out.", "The hull is built from a list of measured and predicted phases of these elements, in the same method. Most of those were relaxed by a learned potential and then loosely by DFT, which in a few left the potential's cell as it was.", "The states at the Fermi level are averaged over about 0.1 eV.", "A label such as Mg1 counts that element's sites, in the structure's order.", "The formation energy is relative to hcp Mg, tetragonal In and grey Sn.", "Our list of phases has no other structure of this formula, so none was compared.", "r²SCAN puts grey tin, the reference for Sn, about 0.1 eV per atom too far below white tin, the metal (against the real difference in Mehl et al., arXiv:2010.07168). So a metal's formation energy can be about 0.1 eV too high for each Sn atom, as our fit to measured intermetallics also finds, with a wide scatter. That changes its energy above the hull only where elemental Sn is a competing phase."], "structure": {"cell": {"a": 21.103, "b": 3.324, "c": 5.431, "beta": 92.8}, "sites": [["Mg", "2a", 0, 0, 0], ["Mg", "4i", 0.1245, 0, 0.3965], ["In", "4i", 0.251, 0, 0.7458], ["In", "4i", 0.3764, 0, 0.0999], ["Sn", "2d", 0, 0.5, 0.5]], "relaxed_in": "r²SCAN", "before_relaxation": {"source": "a calculated one from the Alexandria database", "space_group": "C2/m", "cell": {"a": 21.158, "b": 3.424, "c": 5.422, "beta": 90.85}, "sites": [["Mg", "2a", 0, 0, 0], ["Mg", "4i", 0.1229, 0, 0.3993], ["In", "4i", 0.2523, 0, 0.7452], ["In", "4i", 0.377, 0, 0.0977], ["Sn", "2d", 0, 0.5, 0.5]]}}, "values": {"formation_energy_eV_per_atom": -0.077, "energy_above_hull_meV_per_atom": 63, "cohesive_energy_eV_per_atom": 2.33, "band_gap_eV": 0.0, "states_at_fermi_level_per_eV_per_atom": 0.39, "unenhanced_sommerfeld_coefficient_mJ_per_K2_per_mol_of_atoms": 0.92, "density_g_per_cm3": 5.68, "volume_Å3_per_atom": 23.78, "magnetic_order": "none", "formation_energy_with_spin_orbit_eV_per_atom": -0.078, "band_gap_with_spin_orbit_eV": 0.0, "states_at_fermi_level_with_spin_orbit_per_eV_per_atom": 0.39, "dimensions_of_bonding": 3, "is_polar": false, "nearest_neighbours_Å": {"In–In": 3.14, "Mg–In": 3.16, "Mg–Sn": 3.18}, "neighbours": {"Mg1": "4 In at 3.16 Å, 4 Sn at 3.18 Å and 4 Mg (2 at 3.31 and 2 at 3.32 Å) [cuboctahedron]", "Mg2": "7 In (2 at 3.17, 3 at 3.20 and 2 at 3.24 Å), 2 Sn at 3.18 Å and 3 Mg (1 at 3.31 and 2 at 3.32 Å) [cuboctahedron]", "In1": "9 In at 3.14 to 3.32 Å and 3 Mg (1 at 3.20 and 2 at 3.24 Å) [cuboctahedron]", "In2": "6 Mg (2 at 3.16, 2 at 3.17 and 2 at 3.20 Å), 5 In (1 at 3.19, 2 at 3.30 and 2 at 3.32 Å) and 1 Sn at 3.31 Å [cuboctahedron]", "Sn": "8 Mg at 3.18 Å, 2 In at 3.31 Å and 2 Sn at 3.32 Å [cuboctahedron]"}, "lowest_mixture_of_other_formulas": [{"formula": "Mg2In5", "space_group": "P4/mbm", "share_of_atoms": 0.438, "formation_energy_eV_per_atom": -0.096, "structure_is_by_analogy": true}, {"formula": "Mg2Sn", "space_group": "Fm-3m", "share_of_atoms": 0.375, "formation_energy_eV_per_atom": -0.26, "structure_is_from": "the Materials Project"}, {"formula": "In", "share_of_atoms": 0.188}], "energy_above_that_mixture_meV_per_atom": 63}, "notes_on_the_results": {"notes": ["The relaxed crystal is itself among the listed phases, one from Alexandria.", "No moments survive from a start with parallel spins."]}, "run_times": {"relaxation_and_ground_state": ["The learned potential PET-MAD, first guess at the structure, which DFT may not use (8 atoms): 15 s on 4 vCPUs (AMD EPYC).", "r²SCAN single point, 2 runs (8 atoms): 10 s (225 k-points, light settings) and 12 s (49 k-points, spin-polarised) on 4 vCPUs (AMD EPYC).", "r²SCAN single point, 2 runs (8 atoms): 8 s (225 k-points, spin-polarised, light settings) and 10 s (512 k-points) on 16 vCPUs (AMD EPYC).", "r²SCAN relaxation, 2 runs (8 atoms, 7 steps): 15 s (288 k-points) and 22 s (512 k-points) on 16 vCPUs (AMD EPYC).", "r²SCAN single point with band energies (8 atoms, 288 k-points, bands at 324 k-points): 15 s on 16 vCPUs (AMD EPYC).", "r²SCAN single point with density of states (8 atoms, 120 k-points, 960-point k-mesh for the density of states): 11 s on 16 vCPUs (AMD EPYC).", "r²SCAN+SOC single point with density of states (8 atoms, 120 k-points, 960-point k-mesh for the density of states): 28 s on 16 vCPUs (AMD EPYC).", "Together these used 32 vCPU-minutes."]}}